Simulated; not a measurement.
{"formula": "KNO", "space_group": "C2/m", "property": "electric field gradients and quadrupole couplings", "method": {"name": "r²SCAN", "program": "our DFT code", "known_error": "In our tests on 74 crystals, 83 quadrupole couplings of various elements lay typically 10% from the measured ones, and within 25% four times in five, though small ones can be far off."}, "notes": ["The gradients are for atoms at rest. Vzz is the tensor's principal value of largest size. A coupling is the size of eQVzz/h, for the isotope's tabulated quadrupole moment Q (Stone, IAEA, INDC(NDS)-0833, 2021).", "The remaining notes are on the crystal's structure and ground state.", "The gap in r²SCAN is typically 20 to 30% too narrow, by our tests."], "caution": "Some of these results are doubtful; see the notes after them.", "values": {"sites": {"K": {"Vzz_1e21_V_per_m2": -1.08, "asymmetry": 0.99, "isotope": "39K", "quadrupole_coupling_size_MHz": 1.58, "highest_NQR_line_MHz": 0.907}, "N": {"Vzz_1e21_V_per_m2": -8.31, "asymmetry": 0.52, "Vzz_axis": "at 44° to its shortest bond (to N)", "isotope": "14N", "quadrupole_coupling_size_MHz": 4.11, "highest_NQR_line_MHz": 3.61}, "O": {"Vzz_1e21_V_per_m2": 22.2, "asymmetry": 0.39, "isotope": "17O", "quadrupole_coupling_size_MHz": 13.7, "highest_NQR_line_MHz": 4.0}}}, "structure": {"cell": {"a": 12.292, "b": 3.648, "c": 4.308, "beta": 104.1}, "sites": [["K", "4i", 0.1401, 0, 0.1716], ["N", "4i", 0.4708, 0, 0.3565], ["O", "4i", 0.3595, 0, 0.3351]], "relaxed_in": "r²SCAN", "starting_structure": "a calculated one from the Alexandria database"}, "ground_state": {"method": "r²SCAN", "program": "our DFT code", "energy_above_hull_meV_per_atom": 22, "magnetic_order": "none"}, "repeats": [{"of": "a calculation of field gradients", "report": ["Electric field gradients at N, by VASP in r²SCAN, for the crystal at rest. Vzz is the tensor's principal value of largest size, in 10²¹ V/m², and η its asymmetry. C_Q is the size of eQVzz/h, for ¹⁴N, which has spin 1 and Q = +20.44 mb. Every atom is held where it was in our DFT code's calculation of the field gradients.", "N: Vzz = −8.62 at 44° to its shortest bond (to N) and η = 0.48, so ¹⁴N has C_Q = 4.26 MHz and its highest NQR line at 3.71 MHz.", "Vzz at other sites: K +1.06 (with η = 0.99, so of unsure sign), O +22.3.", "In our tests in r²SCAN, gradients of over 10²¹ V/m² differed between the two codes by 2.5% in the median, and by 14% or more at one site in ten.", "The number of sites follows from the structure, which the repeat holds, so it isn't checked."]}], "notes_on_the_results": {"notes": ["By Löwdin's projections, N's p orbital along the axis of Vzz holds 1.42 electrons, and the two across it 1.06 each on average. These counts move charge from anions to cations, so they compare only between sites with like neighbours, and to about 0.03 electron. In our tests such counts followed large changes of a gradient, but not always those of about 10%.", "Where the asymmetry is near 1, Vzz's sign and axis say little.", "The remaining notes are on the crystal's structure and ground state.", "The crystal lies 22 meV per atom above another structure of this formula, one built by analogy with a form of NaNO, in space group P2_1/c."]}, "run_times": {"this_property": ["Our DFT code, r²SCAN single point with electric field gradients (6 atoms, 392 k-points): 8 s on 4 vCPUs (Intel Xeon).", "Our DFT code, r²SCAN single point (6 atoms, 392 k-points): 11 s on 4 vCPUs (Intel Xeon).", "Together these used 76 vCPU-seconds."]}}